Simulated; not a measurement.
{"formula": "Ni3(PO4)2", "space_group": "P2_1/c", "property": "magnetic ground state among collinear orders", "method": {"name": "r²SCAN+U (U = 2.4 eV on Ni)", "program": "dft", "known_error": "On oxides and halides with a U in our tests, it told rightly whether a magnet has a net moment or is an antiferromagnet in 158 of 184, missed measured ordered moments by 0.3 μB on average, and gave an order to 10 of 11 that really have none."}, "notes": ["The moments are spins alone, and a site's is that within a sphere whose radius is about 0.4 of its atom's shortest bond.", "A label such as Ni1 counts that element's sites, in the structure's order.", "In our tests on oxides of divalent Mn or Ni, the gap in r²SCAN with a U was mostly too narrow, by up to 1.8 eV."], "caution": "Some of these results are doubtful; see the notes after them.", "structure": {"cell": {"a": 5.833, "b": 4.705, "c": 10.119, "beta": 91.08}, "sites": [["Ni", "2a", 0, 0, 0], ["Ni", "4e", 0.2576, 0.0134, 0.7261], ["P", "4e", 0.249, 0.578, 0.9052], ["O", "4e", 0.0341, 0.7345, 0.838], ["O", "4e", 0.2325, 0.2452, 0.3986], ["O", "4e", 0.2437, 0.6921, 0.0478], ["O", "4e", 0.4488, 0.7003, 0.827]], "relaxed_in": "r²SCAN+U (U = 2.4 eV on Ni)", "starting_structure": "a measured one from the Crystallography Open Database"}, "values": {"magnetic_order": "ferrimagnetic", "kind_of_order_is_decided_in_this_method": false, "net_moment_μB_per_formula_unit": 2.0, "magnetisation_T": 0.17, "site_moments_μB": {"Ni1": 1.71, "Ni2": [1.72, -1.72], "O1": 0.04, "O2": [0.06, 0.0], "O3": [0.06, 0.01]}, "list_of_orders": [{"order": "the ground state's order (spins opposed in half of the Ni1–Ni2 pairs at 3.18 Å, half at 3.55 Å, all of the Ni2–Ni2 pairs at 3.70 Å and none of the Ni1–Ni1 pairs at 5.58 Å)", "energy_meV_per_magnetic_atom": -4.7}, {"order": "spins opposed in half of the Ni1–Ni2 pairs at 3.18 Å, half at 3.55 Å, all of the Ni2–Ni2 pairs at 3.70 Å and all of the Ni1–Ni1 pairs at 5.58 Å", "energy_meV_per_magnetic_atom": -4.7}, {"order": "spins opposed in none of the Ni1–Ni2 pairs at 3.18 Å, none at 3.55 Å, all of the Ni2–Ni2 pairs at 3.70 Å and none of the Ni1–Ni1 pairs at 5.58 Å", "energy_meV_per_magnetic_atom": -3.8}, {"order": "spins opposed in all of the Ni1–Ni2 pairs at 3.18 Å, all at 3.55 Å, all of the Ni2–Ni2 pairs at 3.70 Å and none of the Ni1–Ni1 pairs at 5.58 Å", "energy_meV_per_magnetic_atom": -3.6}, {"order": "parallel spins", "energy_meV_per_magnetic_atom": 0}]}, "measured": ["The measured magnetic order is antiferromagnetic, at low temperature (quoted by Bera et al., arXiv:1605.08210, 2016).", "A real order can be non-collinear, or repeat over a longer distance than any of the few arrangements that are calculated."], "ground_state": {"method": "r²SCAN+U", "program": "dft", "energy_above_hull_meV_per_atom": 0}, "notes_on_the_results": {"notes": ["By their coarse meshes of k-points, the list's energies can be several meV off.", "The magnetic order is undecided, since the lowest states are too close to rank with confidence. One of them has opposed spins and no net moment, and the values are for another. Spins are opposed in half of the Ni1–Ni2 pairs at 3.18 Å and in half at 3.55 Å.", "This is the lowest state found from 19 collinear starts. The list's distances and energies, per Ni, are from rougher runs with fewer k-points, on the structure relaxed from parallel spins. With the full k-points, and relaxed only where that promised a gain, this state lies 4.7 meV per Ni below parallel spins. The gap depends on the order: in r²SCAN+U and on the same k-points, another state, with opposed spins and no net moment, has a gap that is 0.06 eV wider. The list leaves out further states, from −3.8 up."]}}